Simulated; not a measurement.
{"formula": "SrNi2(AsO4)2·2H2O", "space_group": "C2/m", "property": "magnetic ground state among collinear orders", "method": {"name": "r²SCAN+U (U = 2.4 eV on Ni)", "program": "dft", "known_error": "On oxides and halides with a U in our tests, it told rightly whether a magnet has a net moment or is an antiferromagnet in 158 of 184, missed measured ordered moments by 0.3 μB on average, and gave an order to 10 of 11 that really have none. Its competing phases and elements may have used any of our builds. Put on one zero, their energies agreed within 0.13 meV per atom in nine of ten, but about one magnetic run in fifty ended in another state."}, "notes": ["The moments are spins alone, and a site's is that within a sphere whose radius is about 0.4 of its atom's shortest bond.", "A label such as O1 counts that element's sites, in the structure's order.", "In our tests on oxides of divalent Mn or Ni, the gap in r²SCAN with a U was mostly too narrow, by up to 1.8 eV."], "caution": "Some of these results are doubtful; see the notes after them.", "structure": {"cell": {"a": 9.218, "b": 6.164, "c": 7.544, "beta": 114.37}, "sites": [["Sr", "2a", 0, 0, 0], ["Ni", "4f", 0.25, 0.25, 0.5], ["H", "4i", 0.0779, 0, 0.6312], ["H", "4i", 0.2502, 0, 0.7855], ["As", "4i", 0.416, 0, 0.2248], ["O", "4i", 0.1848, 0, 0.6363], ["O", "4i", 0.2832, 0, 0.9928], ["O", "4i", 0.2992, 0, 0.3525], ["O", "8j", 0.029, 0.2721, 0.2738]], "relaxed_in": "r²SCAN+U (U = 2.4 eV on Ni)", "starting_structure": "a calculated one from the Open Quantum Materials Database"}, "values": {"magnetic_order": "antiferromagnetic", "kind_of_order_is_decided_in_this_method": true, "net_moment_μB_per_formula_unit": 0.0, "site_moments_μB": {"Ni": [1.72, -1.72], "O1": [0.03, -0.03], "O3": [0.06, -0.06]}, "list_of_orders": [{"order": "the ground state's order (spins opposed in none of the Ni–Ni pairs at 3.08 Å, all at 4.61 Å and all at 7.03 Å)", "energy_meV_per_magnetic_atom": -1.5}, {"order": "spins opposed in none of the Ni–Ni pairs at 3.08 Å, all at 4.61 Å and none at 7.03 Å", "energy_meV_per_magnetic_atom": -1.5}, {"order": "spins opposed in none of the Ni–Ni pairs at 3.08 Å, none at 4.61 Å and all at 7.03 Å", "energy_meV_per_magnetic_atom": -0.2}, {"order": "parallel spins", "energy_meV_per_magnetic_atom": 0}, {"order": "spins opposed in all of the Ni–Ni pairs at 3.08 Å, none at 4.61 Å and all at 7.03 Å", "energy_meV_per_magnetic_atom": 0.6}]}, "ground_state": {"method": "r²SCAN+U", "program": "dft", "energy_above_hull_meV_per_atom": 0}, "notes_on_the_results": {"notes": ["By their coarse meshes of k-points, the list's energies can be several meV off.", "Spins are parallel out to 3.08 Å, and opposed in all of the Ni–Ni pairs at 4.61 Å and in all at 5.54 Å. The spins form alternating (100) layers, 4.2 Å apart.", "This is the lowest state found from ten collinear starts. The list's distances and energies, per Ni, are from rougher runs with fewer k-points, on the structure relaxed from parallel spins. With the full k-points, and relaxed only where that promised a gain, this state lies 1.5 meV per Ni below parallel spins. Relaxing this order promised next to no gain, so its structure is the one to which the parallel start relaxed. The list leaves out further states, from +0.1 up."]}}